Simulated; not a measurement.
{"material": "amorphous AlN", "defect": "interstitial Cu", "method": "These results are calculated by density functional theory, in the hybrid HSE06 unless a key names another functional. The film is modelled by 6 periodic cells, with no surface, which were chosen from 12 for a low energy and a wide gap. First the learned potential PET-MAD-S 1.6 quenched them from the melt at about 100 K/ps, with springs to keep hot anions from pairing. r²SCAN then aged each by keeping whichever of over 100 local disturbances lowered it, and r²SCAN+rVV10 relaxed it to zero stress. Plain r²SCAN then relaxed its atoms once more. Each site is a random hollow of a cell. The film only relaxes about the defect, and isn't melted or annealed with it, so an impurity that was there during growth may be bonded otherwise. The search can move the defect by a bond or more, and to another place at each charge. Our plane-wave PAW DFT code relaxed each charge at fixed volume and spin, first in r²SCAN (500 eV) from distorted starts and from the neighbouring charges' structures, and then in HSE06 (450 eV) from the best of those, and at some sites also from the bond that two holes make in the cell with nothing added, at the k-point (¼, ¼, ¼), with Γ too for the band edges. Spin–orbit coupling and zero-point motion are left out. Charged cells have Kumagai and Oba's correction, and vertical levels that of Gake et al., both in our own code, with the film's dielectric constants from perturbation theory in r²SCAN, at Γ in one to three of its cells. A carrier that is trapped away from the defect gets a point charge of its own, even in a neutral cell. Where such a neutral has one pair and no spin, the defect's point charge is shifted by the dipole of the ions' moves. With a distant carrier the correction is rough, and can be off by more than the error stated below.", "known_error": "In our tests, mostly on vacancies, H and main-group guests in oxides and nitrides, a site's thermodynamic level in HSE06 moved by 0.05 eV in VASP at the same structures (root mean square), by 0.2 in a cell four times as large, and by 0.2 with 60% more starts, which moved a mean of six sites by 0.1. Most hardly moved, and a few by 1 eV or more. Those starts moved HSE06's vertical levels by 0.4 eV, and formation energies in both HSE06 and r²SCAN by 0.2, apart from two sites in Si₃N₄. Where we compared them, HSE06's gaps of such cells lay from about 1.5 eV under measured ones (SiO₂ and AlN) to about 1 over (Nb₂O₅), so whether a level near an edge is in a real film's gap isn't settled.", "check_against_measurements": "We found no measured level of an identified defect in an amorphous nitride. In HSE06, eleven vertical levels in amorphous oxides were 0.9 eV from measured absorption, photoemission and detrapping energies (root mean square), which misses our bar of 0.6, though an absorption also has the attraction that these leave out. The error in a change was 1.2 eV, against 2.1 for predicting none. HSE06's thermodynamic levels in two silicate glasses failed against redox potentials in melts: under 80% of pairs were in order, and changes were worse than predicting none. A melt compensates each charge and these cells don't, and the errors follow the defect's charge, by about 1 eV for each unit.", "definitions": "A level is the Fermi level at which two relaxed charges are equal in energy, whatever barrier lies between them. A vertical level keeps the atoms of its first charge, and has no attraction between electron and hole. Each method's edges are its own highest filled and lowest empty levels of the same cell with nothing added. They can be tail states, and they and the film's own traps can lie on the miscoordinated atoms that a fast quench leaves. U is the level at which a charge gains an electron less that at which it loses one. It is given only at sites where every carrier is on or beside the defect, and the spin on the Cu changes in both steps with no bond between anions made or broken, so its mean needn't be the difference of the mean levels. A carrier counts as spread if under about half of it lies in a sphere of 15 atoms' volume. So small a cell can't hold a shallow, hydrogen-like state. A state with no unpaired electron is spin-restricted. Each method has its own state of each charge, which is the lowest that it found before any correction, except that one with a spread carrier has to be 0.7 eV lower to count, and one with a carrier trapped elsewhere 0.5 eV. Charges that weren't tried can be lower, as the film itself can trap further carriers. A bond is any contact within 0.45 Å of the covalent radii's sum that no third atom bridges at over 80°. But two cations, or two anions, that have two N or O neighbours in common count as bonded only if they share a filled orbital near the gap. Formation energies have the Fermi level at the method's own valence edge, and exchange atoms with fcc Cu. They leave out what the glass itself gained, where undoing the defect shows a gain. If the Cu held all the change, its formal valence would be the charge. An atom's spin or share is that in its Voronoi cell. Where a state lists contacts between the film's cations, two that have an N or O neighbour in common appear only if they share a filled orbital near the gap. A real bond can be missing from that list.", "charges_tried": ["+3", "+2", "+1", "0", "−1"], "site": "1 of 6", "place_angstrom": [9.83, 6.58, 2.58], "the_host_cells_atoms_by_number_of_bonds_in_r2scan": {"Al": {"3": 3, "4": 49, "5": 2}, "N": {"3": 2, "4": 51, "5": 1}}, "structure_before_relaxing_made_from_the_r2scan_host": {"lattice_angstrom": [[10.972, -0.127, -0.09], [-0.129, 10.337, -0.141], [-0.092, -0.14, 10.443]], "positions_angstrom": {"Al1": [5.47, 5.63, 4.34], "Al2": [7.01, 1.34, 4.86], "Al3": [6.74, 2.03, 1.72], "Al4": [10.19, 6.32, 4.29], "Al5": [3.84, 8.6, 9.27], "Al6": [10.75, 4.83, 9.37], "Al7": [0.8, 8.57, 9.4], "Al8": [9.38, 4.44, 1.67], "Al9": [1.65, 6.93, 5.14], "Al10": [2.84, 5.23, 2.66], "Al11": [7.05, 6.81, 0.55], "Al12": [7.99, 4.62, 7.83], "Al13": [0.64, 9.15, 3.95], "Al14": [5.4, 4.92, 1.94], "Al15": [9.89, 7.21, 7.39], "Al16": [7.62, 1.52, 7.86], "Al17": [5.3, 0.27, 7.46], "Al18": [8.82, 9.22, 3.79], "Al19": [3.38, 9.88, 4.87], "Al20": [5.1, 5.78, 8.97], "Al21": [0.51, 3.76, 3.93], "Al22": [2.85, 6.71, 0.05], "Al23": [0.71, 2.56, 0.64], "Al24": [5.67, 0.58, 10.02], "Al25": [2.01, 1.23, 3.03], "Al26": [10.78, 9.93, 0.9], "Al27": [3.81, 2.55, 0.87], "Al28": [4.61, 7.52, 6.63], "Al29": [10.83, 4.55, 6.49], "Al30": [7.0, 8.49, 8.48], "Al31": [8.34, 4.03, 4.35], "Al32": [1.98, 2.13, 6.27], "Al33": [9.34, 7.15, -0.18], "Al34": [4.79, 7.89, 2.25], "Al35": [5.08, 0.34, 2.57], "Al36": [6.36, 3.67, 9.68], "Al37": [7.57, 9.3, 1.2], "Al38": [2.52, 3.76, 8.76], "Al39": [2.58, 9.75, 1.14], "Al40": [0.64, 7.19, 1.79], "Al41": [4.37, 2.76, 3.86], "Al42": [7.81, 6.54, 2.83], "Al43": [3.14, 4.66, 5.68], "Al44": [10.6, 0.41, 8.47], "Al45": [9.1, 2.41, 10.29], "Al46": [0.74, 9.64, 6.51], "Al47": [8.67, 9.6, 6.28], "Al48": [2.26, 6.15, 7.94], "Al49": [7.73, 6.75, 5.73], "Al50": [2.4, 0.83, 9.16], "Al51": [5.85, 8.85, 4.79], "Al52": [9.99, 1.54, 5.62], "Al53": [9.47, 1.6, 2.7], "Al54": [5.18, 3.38, 6.76], "N55": [8.71, 6.1, 1.23], "N56": [3.77, 8.3, 0.71], "N57": [3.51, 0.99, 1.84], "N58": [4.13, 0.13, 9.01], "N59": [1.88, 8.89, 5.3], "N60": [8.19, 7.98, 7.05], "N61": [5.94, 7.04, 5.39], "N62": [6.19, 1.79, 6.59], "N63": [10.28, 0.98, 10.23], "N64": [6.8, 0.02, 8.61], "N65": [6.06, 4.54, 7.99], "N66": [1.33, 0.89, 7.56], "N67": [0.32, 3.02, 5.7], "N68": [9.24, 0.91, 7.22], "N69": [8.5, 4.9, 6.07], "N70": [7.76, 8.08, 10.09], "N71": [6.0, 5.39, 0.2], "N72": [1.4, 10.07, 10.19], "N73": [8.68, 7.36, 4.2], "N74": [1.93, 4.93, 4.28], "N75": [0.96, 4.72, 8.14], "N76": [0.52, 7.38, 3.55], "N77": [1.17, 9.91, 2.4], "N78": [2.24, 7.64, 8.94], "N79": [10.5, 3.85, 0.26], "N80": [7.4, 9.87, 4.85], "N81": [2.93, 1.44, 4.68], "N82": [0.0, 6.48, 6.11], "N83": [4.41, 6.22, 2.89], "N84": [2.27, 2.5, 10.09], "N85": [6.92, 4.95, 3.31], "N86": [10.84, 8.04, 0.34], "N87": [8.68, 2.14, 4.41], "N88": [3.38, 5.31, 9.24], "N89": [8.44, 2.71, 1.56], "N90": [4.63, 9.35, 6.15], "N91": [3.94, 3.73, 2.26], "N92": [9.92, 4.64, 3.47], "N93": [5.26, 7.59, 8.43], "N94": [9.4, 5.9, 8.72], "N95": [4.79, 4.11, 5.09], "N96": [5.9, 1.79, 3.42], "N97": [3.23, 3.27, 7.09], "N98": [8.01, 3.02, 8.94], "N99": [3.1, 6.41, 6.32], "N100": [10.26, 9.9, 5.0], "N101": [9.12, 10.03, 2.12], "N102": [0.51, 2.34, 2.6], "N103": [4.54, 9.26, 3.49], "N104": [6.39, 0.22, 1.23], "N105": [1.79, 5.93, 1.28], "N106": [6.67, 7.82, 2.07], "N107": [5.6, 2.51, 0.18], "N108": [10.71, 8.84, 7.85], "Cu109": [9.83, 6.58, 2.58]}}, "gap_in_hse06_ev": 3.72, "gap_in_r2scan_ev": 2.96, "levels": [{"charges": "+3/+2", "above_valence_edge_in_hse06_ev": 0.18, "below_conduction_edge_in_hse06_ev": 3.54, "above_valence_edge_in_r2scan_ev": -0.9, "notes_on_hse06": ["Here a carrier lies mainly on the film's atoms beyond the defect's first neighbours at charge +3, in a trap that the film has anyway or that the defect made."]}, {"charges": "+2/+1", "above_valence_edge_in_hse06_ev": 0.39, "below_conduction_edge_in_hse06_ev": 3.33, "above_valence_edge_in_r2scan_ev": -0.1}, {"charges": "+1/0", "above_valence_edge_in_hse06_ev": 3.34, "below_conduction_edge_in_hse06_ev": 0.38, "above_valence_edge_in_r2scan_ev": 2.65, "notes_on_hse06": ["Here the spin changes on the atoms beside the Cu, and hardly on the Cu itself."]}, {"charges": "0/−1", "above_valence_edge_in_hse06_ev": 2.79, "below_conduction_edge_in_hse06_ev": 0.93, "above_valence_edge_in_r2scan_ev": 2.07, "notes_on_hse06": ["Here the spin changes on the atoms beside the Cu, and hardly on the Cu itself."]}, {"charges": "+1/−1", "above_valence_edge_in_hse06_ev": 3.07, "below_conduction_edge_in_hse06_ev": 0.66, "above_valence_edge_in_r2scan_ev": 2.36}], "vertical_levels": [{"from_charge": "+2", "to_charge": "+1", "above_valence_edge_in_hse06_ev": 1.17, "below_conduction_edge_in_hse06_ev": 2.56}, {"from_charge": "+1", "to_charge": "+2", "above_valence_edge_in_hse06_ev": -0.38, "below_conduction_edge_in_hse06_ev": 4.11, "notes_on_hse06": ["Here it lies within the valence band."]}, {"from_charge": "0", "to_charge": "+1", "above_valence_edge_in_hse06_ev": 2.16, "below_conduction_edge_in_hse06_ev": 1.56}, {"from_charge": "0", "to_charge": "−1", "above_valence_edge_in_hse06_ev": 4.19, "below_conduction_edge_in_hse06_ev": -0.46, "notes_on_hse06": ["Here it lies within the conduction band."]}, {"from_charge": "−1", "to_charge": "0", "above_valence_edge_in_hse06_ev": 1.52, "below_conduction_edge_in_hse06_ev": 2.21}], "gained_by_the_glass_itself_in_hse06_ev": 0.07, "gained_by_the_glass_itself_in_r2scan_ev": 0.09, "states_in_hse06": [{"charge": "+3", "unpaired_electrons": 2, "carriers": "some trapped elsewhere in the film", "lowest_of_the_charges_tried_at_fermi_levels": "below 0.18 eV", "formation_energy_in_r2scan_ev": 1.6, "correction_included_in_hse06_ev": 1.77, "bonds_of_the_added_Cu": "N at 1.88, N at 1.98, N at 2.07, Al at 2.52 Å", "atoms_with_most_spin": [{"atom": "N69", "spin": 0.83, "from_the_added_atom_angstrom": 6.5, "bonds": "Al at 1.90, Al at 1.96, Al at 1.98 Å"}, {"atom": "Cu109", "spin": 0.59}, {"atom": "N77", "spin": 0.15, "from_the_added_atom_angstrom": 2.1, "bonds": "Al at 1.91, Al at 1.93, Al at 1.96, Cu at 2.07, Al at 2.17 Å"}, {"atom": "N101", "spin": 0.11, "from_the_added_atom_angstrom": 1.9, "bonds": "Al at 1.86, Al at 1.88, Cu at 1.88, Al at 1.91 Å"}], "other_minima": [{"uncorrected_energy_over_this_in_hse06_ev": 0.51, "unpaired_electrons": 0, "carriers": "on or beside the defect"}, {"uncorrected_energy_over_this_in_hse06_ev": 0.71, "unpaired_electrons": 0}, {"uncorrected_energy_over_this_in_hse06_ev": 1.1, "unpaired_electrons": 0, "carriers": "on or beside the defect"}], "unpaired_electrons_tried_in_either_method": [0, 2], "starts": {"HSE06": 4, "r²SCAN": 24}, "largest_force_ev_per_angstrom": 0.02, "relaxed_positions_of_atoms_that_moved_over_0.15_angstrom": {"Al6": [10.59, 4.75, 9.08], "Al10": [2.91, 5.04, 2.96], "Al13": [0.54, 9.22, 4.06], "Al18": [8.67, 9.21, 3.8], "Al22": [3.18, 6.36, 0.51], "Al23": [1.23, 3.73, 0.91], "Al25": [2.14, 1.29, 3.07], "Al26": [11.44, 11.23, 0.69], "Al29": [11.44, 4.53, 6.23], "Al40": [0.67, 6.79, 1.81], "Al46": [1.38, 9.29, 7.08], "Al48": [2.26, 6.37, 8.0], "Al49": [7.64, 6.89, 5.66], "Al53": [9.15, 1.5, 2.72], "N56": [3.6, 8.17, 0.72], "N63": [10.2, 0.97, 10.02], "N66": [1.46, 0.82, 7.62], "N67": [0.38, 2.89, 5.63], "N69": [8.11, 4.99, 5.95], "N74": [1.84, 4.87, 4.52], "N77": [1.04, 10.04, 2.42], "N78": [2.22, 8.14, 8.41], "N79": [10.51, 4.04, 0.2], "N84": [2.35, 2.67, 10.16], "N86": [11.04, 7.61, 0.29], "N88": [3.31, 5.52, 9.29], "N94": [9.27, 5.88, 8.58], "N100": [10.07, 9.94, 4.81], "N101": [8.89, 10.01, 2.15], "N102": [0.82, 2.5, 2.36], "N105": [1.86, 5.45, 1.46], "Cu109": [10.35, 9.08, 1.43]}}, {"charge": "+2", "unpaired_electrons": 1, "carriers": "on or beside the defect", "lowest_of_the_charges_tried_at_fermi_levels": "above 0.18 eV and below 0.39 eV", "formation_energy_in_r2scan_ev": 0.7, "correction_included_in_hse06_ev": 0.99, "bonds_of_the_added_Cu": "N at 1.88, N at 1.98, N at 2.06, Al at 2.52 Å", "atoms_with_most_spin": [{"atom": "Cu109", "spin": 0.58}, {"atom": "N77", "spin": 0.15, "from_the_added_atom_angstrom": 2.1, "bonds": "Al at 1.91, Al at 1.93, Al at 1.95, Cu at 2.06, Al at 2.18 Å"}, {"atom": "N101", "spin": 0.11, "from_the_added_atom_angstrom": 1.9, "bonds": "Al at 1.86, Al at 1.88, Cu at 1.88, Al at 1.91 Å"}], "unpaired_electrons_tried_in_either_method": [1], "starts": {"HSE06": 2, "r²SCAN": 31}, "largest_force_ev_per_angstrom": 0.012, "relaxed_positions_of_atoms_that_moved_over_0.15_angstrom": {"Al6": [10.56, 4.76, 9.13], "Al10": [2.93, 5.04, 2.93], "Al13": [0.55, 9.21, 4.07], "Al18": [8.67, 9.2, 3.81], "Al22": [3.14, 6.37, 0.48], "Al23": [1.22, 3.72, 0.92], "Al26": [11.43, 11.22, 0.7], "Al29": [11.21, 4.52, 6.33], "Al40": [0.62, 6.75, 1.83], "Al46": [1.37, 9.27, 7.07], "Al48": [2.23, 6.36, 7.97], "Al53": [9.14, 1.5, 2.74], "N56": [3.6, 8.17, 0.71], "N63": [10.21, 0.98, 10.02], "N66": [1.45, 0.81, 7.62], "N69": [8.24, 4.97, 5.96], "N74": [1.88, 4.88, 4.45], "N77": [1.05, 10.03, 2.42], "N78": [2.21, 8.13, 8.41], "N79": [10.5, 4.03, 0.24], "N84": [2.35, 2.67, 10.16], "N86": [11.04, 7.61, 0.3], "N88": [3.29, 5.51, 9.28], "N94": [9.27, 5.89, 8.6], "N100": [10.08, 9.93, 4.82], "N101": [8.89, 10.01, 2.16], "N102": [0.83, 2.49, 2.37], "N105": [1.85, 5.45, 1.44], "Cu109": [10.36, 9.07, 1.45]}}, {"charge": "+1", "unpaired_electrons": 0, "carriers": "on or beside the defect", "lowest_of_the_charges_tried_at_fermi_levels": "above 0.39 eV and below 3.07 eV", "formation_energy_in_r2scan_ev": 0.59, "correction_included_in_hse06_ev": 0.32, "bonds_of_the_added_Cu": "N at 1.95, N at 2.07, N at 2.29, Al at 2.46 Å", "other_minima": [{"uncorrected_energy_over_this_in_hse06_ev": 0.16, "unpaired_electrons": 0}], "unpaired_electrons_tried_in_either_method": [0, 2], "starts": {"HSE06": 2, "r²SCAN": 20}, "largest_force_ev_per_angstrom": 0.031, "relaxed_positions_of_atoms_that_moved_over_0.15_angstrom": {"Al6": [10.66, 4.96, 9.29], "Al10": [2.95, 5.03, 2.9], "Al22": [3.13, 6.37, 0.45], "Al23": [1.2, 3.63, 0.93], "Al25": [2.16, 1.29, 3.07], "Al26": [11.31, 11.0, 0.8], "Al29": [10.99, 4.54, 6.44], "Al40": [0.65, 6.7, 1.82], "Al45": [9.24, 2.47, 10.24], "Al46": [1.36, 9.28, 7.07], "Al48": [2.23, 6.36, 7.95], "Al53": [9.18, 1.51, 2.73], "N56": [3.61, 8.16, 0.71], "N63": [10.23, 1.0, 10.03], "N66": [1.45, 0.81, 7.63], "N69": [8.37, 4.95, 6.0], "N77": [1.13, 10.05, 2.47], "N78": [2.21, 8.13, 8.39], "N79": [10.51, 4.04, 0.26], "N84": [2.37, 2.67, 10.15], "N86": [11.07, 7.41, 0.2], "N88": [3.3, 5.52, 9.25], "N91": [4.03, 3.62, 2.35], "N94": [9.26, 5.89, 8.61], "N100": [10.09, 9.94, 4.82], "N101": [8.9, 10.03, 2.14], "N102": [0.79, 2.47, 2.43], "N105": [1.88, 5.4, 1.42], "Cu109": [10.29, 8.85, 1.46]}}, {"charge": "0", "unpaired_electrons": 1, "carriers": "on or beside the defect", "formation_energy_in_r2scan_ev": 3.24, "bonds_of_the_added_Cu": "N at 1.85, N at 1.92, Al at 2.31 Å", "atoms_with_most_spin": [{"atom": "Al53", "spin": 0.29, "from_the_added_atom_angstrom": 2.6, "bonds": "N at 1.90, N at 1.90, N at 1.94 Å"}, {"atom": "Cu109", "spin": 0.14}, {"atom": "N102", "spin": 0.12, "from_the_added_atom_angstrom": 3.5, "bonds": "Al at 1.87, Al at 1.87, Al at 1.96, Al at 2.18 Å"}, {"atom": "Al26", "spin": 0.12, "from_the_added_atom_angstrom": 2.3, "bonds": "N at 1.79, N at 1.90, N at 2.18, Cu at 2.31 Å"}], "other_minima": [{"uncorrected_energy_over_this_in_hse06_ev": 0.11, "unpaired_electrons": 1}], "unpaired_electrons_tried_in_either_method": [1], "starts": {"HSE06": 2, "r²SCAN": 24}, "largest_force_ev_per_angstrom": 0.044, "relaxed_positions_of_atoms_that_moved_over_0.15_angstrom": {"Al6": [10.77, 5.2, 9.41], "Al10": [2.97, 5.03, 2.91], "Al13": [0.59, 9.14, 4.15], "Al18": [8.64, 9.18, 3.83], "Al22": [3.04, 6.44, 0.42], "Al23": [1.28, 3.76, 0.93], "Al25": [2.21, 1.3, 3.08], "Al26": [11.31, 11.36, 0.67], "Al37": [7.4, 9.23, 1.13], "Al39": [2.54, 9.7, 1.28], "Al40": [0.6, 6.74, 1.81], "Al41": [4.49, 2.7, 3.95], "Al44": [10.61, 0.42, 8.26], "Al45": [9.26, 2.58, 10.18], "Al46": [1.39, 9.26, 7.1], "Al48": [2.23, 6.37, 7.96], "Al52": [9.99, 1.46, 5.49], "Al53": [9.19, 1.46, 2.64], "N56": [3.59, 8.19, 0.71], "N63": [10.26, 1.17, 9.86], "N66": [1.47, 0.8, 7.61], "N75": [0.98, 4.87, 8.17], "N77": [1.3, 9.96, 2.65], "N78": [2.22, 8.14, 8.43], "N79": [10.55, 4.11, 0.28], "N84": [2.37, 2.68, 10.15], "N86": [11.17, 7.15, -0.01], "N88": [3.3, 5.53, 9.27], "N91": [4.09, 3.64, 2.35], "N94": [9.26, 5.9, 8.62], "N100": [10.08, 9.89, 4.84], "N101": [8.65, 9.98, 2.19], "N102": [1.08, 2.62, 2.39], "N105": [1.9, 5.48, 1.46], "N106": [6.56, 7.76, 2.0], "Cu109": [10.46, 9.64, 1.97]}}, {"charge": "−1", "unpaired_electrons": 0, "carriers": "on or beside the defect", "lowest_of_the_charges_tried_at_fermi_levels": "above 3.07 eV", "formation_energy_in_r2scan_ev": 5.31, "correction_included_in_hse06_ev": -0.01, "bonds_of_the_added_Cu": "N at 1.84, Al at 2.18, Al at 2.30, N at 2.46 Å", "unpaired_electrons_tried_in_either_method": [0], "starts": {"HSE06": 2, "r²SCAN": 27}, "largest_force_ev_per_angstrom": 0.022, "relaxed_positions_of_atoms_that_moved_over_0.15_angstrom": {"Al6": [10.79, 5.15, 9.45], "Al10": [2.91, 4.82, 2.87], "Al14": [5.55, 4.88, 1.94], "Al21": [0.62, 3.91, 4.08], "Al22": [3.23, 6.37, 0.57], "Al23": [1.3, 3.7, 0.95], "Al25": [2.37, 1.35, 3.11], "Al26": [10.61, 10.47, 0.88], "Al39": [2.44, 9.74, 1.27], "Al40": [0.68, 6.76, 1.78], "Al41": [4.57, 2.71, 3.97], "Al43": [3.19, 4.7, 5.82], "Al44": [10.52, 0.31, 8.31], "Al46": [1.37, 9.27, 7.09], "Al47": [8.71, 9.59, 6.12], "Al48": [2.29, 6.37, 8.02], "Al50": [2.29, 0.87, 9.36], "Al52": [9.99, 1.5, 5.46], "Al53": [9.04, 1.49, 2.67], "N56": [3.58, 8.21, 0.73], "N63": [9.91, 0.79, 9.95], "N66": [1.42, 0.8, 7.67], "N68": [9.22, 0.89, 7.07], "N72": [1.18, 10.0, 10.35], "N74": [1.99, 5.11, 4.48], "N75": [1.02, 4.89, 8.21], "N77": [1.19, 10.19, 2.6], "N78": [2.24, 8.14, 8.4], "N81": [3.15, 1.43, 4.81], "N83": [4.35, 6.15, 2.74], "N84": [2.37, 2.66, 10.16], "N86": [11.15, 7.09, -0.03], "N88": [3.36, 5.52, 9.33], "N89": [8.3, 2.78, 1.45], "N91": [4.27, 3.61, 2.31], "N94": [9.29, 5.85, 8.59], "N100": [10.09, 9.93, 4.78], "N101": [8.96, 9.91, 1.98], "N102": [1.69, 3.09, 2.72], "N105": [1.91, 5.46, 1.41], "Cu109": [11.04, 12.24, 2.3]}}]}